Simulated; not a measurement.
{"formula": "Ca2InSn2", "space_group": "P4/mbm", "property": "Bader charges", "method": {"name": "r²SCAN, with Bader's analysis of the density", "program": "our DFT code", "known_error": "In our tests on over 100 crystals, our DFT code's and VASP's mean charges of an element differed by 0.01 e in the median, and by about 0.3 e at most, in perchlorates, where our DFT code's match a calculation with all the electrons."}, "notes": ["A Bader charge is not an oxidation state: in a salt it's usually smaller, and in an alloy it also counts how the atoms share the space.", "Our own script averages the atoms' charges, and gives any maximum of the density on a bond between two like atoms of a non-metal or metalloid to those atoms.", "Electrons between the atoms, as in an electride, count as an atom's unless the density has a maximum there.", "The values leave out spin–orbit coupling."], "values": {"mean_charges_e": {"Ca": 1.36, "In": -0.41, "Sn": -1.15}, "mean_basin_volumes_Å3": {"Ca": 15.8, "In": 35.3, "Sn": 38.2}}, "structure": {"cell": {"a": 7.744, "c": 4.783}, "sites": [["Ca", "4g", 0.171, 0.671, 0], ["In", "2b", 0, 0, 0.5], ["Sn", "4h", 0.3682, 0.8682, 0.5]], "relaxed_in": "r²SCAN", "starting_structure": "a calculated one from the Alexandria database"}, "ground_state": {"method": "r²SCAN", "program": "our DFT code", "energy_above_hull_meV_per_atom": 54, "magnetic_order": "none"}, "notes_on_the_results": {"notes": ["The remaining notes are on the crystal's structure and ground state.", "Another structure of this formula, one from Alexandria in space group P4/mnc, lies 12 meV per atom below the crystal."]}, "run_times": {"this_property": ["Our DFT code, r²SCAN single point with Bader charges (10 atoms, 300 k-points): 30 s on 4 vCPUs (AMD EPYC)."]}}